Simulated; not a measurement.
{"formula": "C17H16O3", "space_group": "Pc", "property": "electric field gradients and quadrupole couplings", "method": {"name": "r²SCAN+rVV10", "program": "dft", "known_error": "In our tests on 74 crystals, 83 quadrupole couplings of various elements lay typically 10% from the measured ones, and within 25% four times in five, though small ones can be far off."}, "notes": ["The gradients are for atoms at rest. Vzz is the tensor's principal value of largest size. A coupling is the size of eQVzz/h, for the isotope's tabulated quadrupole moment Q (Stone, IAEA, INDC(NDS)-0833, 2021). A site's number counts its element's sites in the structure's order.", "Our tests had no ²H. Where water or a CH₃, NH₃ or NH₄ group turns, a measured coupling is an average, and can be far smaller.", "The remaining notes are on the crystal's structure and ground state.", "In a crystal of molecules, the gap in r²SCAN+rVV10 was typically 35 to 45% narrower than by G₀W₀ in our tests."], "caution": "Some of these results are doubtful; see the notes after them.", "structure": {"cell": {"a": 10.27, "b": 5.616, "c": 10.997, "beta": 95.64}, "sites": [["C", "2a", 0, 0.0078, 0], ["C", "2a", 0.012, 0.1993, 0.5698], ["C", "2a", 0.0895, 0.0584, 0.9172], ["C", "2a", 0.115, 0.3542, 0.5558], ["C", "2a", 0.1931, 0.0972, 0.405], ["C", "2a", 0.2078, 0.3061, 0.4745], ["C", "2a", 0.3203, 0.4702, 0.4589], ["C", "2a", 0.3696, 0.4303, 0.3345], ["C", "2a", 0.3932, 0.1682, 0.3167], ["C", "2a", 0.453, 0.0937, 0.1999], ["C", "2a", 0.5551, 0.084, 0.7465], ["C", "2a", 0.5667, 0.0732, 0.8737], ["C", "2a", 0.6295, 0.245, 0.6881], ["C", "2a", 0.6513, 0.2177, 0.9454], ["C", "2a", 0.7148, 0.3963, 0.7595], ["C", "2a", 0.7258, 0.3827, 0.8868], ["C", "2a", 0.866, 0.284, 0.2672], ["H", "2a", 0.0807, 0.217, 0.8607], ["H", "2a", 0.1235, 0.5193, 0.6075], ["H", "2a", 0.2911, 0.3447, 0.9694], ["H", "2a", 0.2981, 0.493, 0.2612], ["H", "2a", 0.3779, 0.0207, 0.1331], ["H", "2a", 0.4002, 0.435, 0.5304], ["H", "2a", 0.4609, 0.4754, 0.8268], ["H", "2a", 0.4961, 0.2487, 0.1589], ["H", "2a", 0.6218, 0.2605, 0.5893], ["H", "2a", 0.6602, 0.2087, 0.0441], ["H", "2a", 0.7909, 0.4995, 0.9425], ["H", "2a", 0.8093, 0.1721, 0.324], ["H", "2a", 0.9121, 0.1732, 0.2028], ["H", "2a", 0.9416, 0.3783, 0.3257], ["H", "2a", 0.9189, 0.1287, 0.0073], ["H", "2a", 0.9405, 0.2424, 0.6326], ["O", "2a", 0.2764, 0.0333, 0.3203], ["O", "2a", 0.4844, 0.0901, 0.4179], ["O", "2a", 0.7834, 0.4458, 0.1962]], "relaxed_in": "r²SCAN+rVV10", "starting_structure": "a measured one from the Crystallography Open Database"}, "values": {"sites": {"C1": {"Vzz_1e21_V_per_m2": 2.9, "asymmetry": 0.1}, "C2": {"Vzz_1e21_V_per_m2": 2.5, "asymmetry": 0.12}, "C3": {"Vzz_1e21_V_per_m2": 2.12, "asymmetry": 0.37}, "C4": {"Vzz_1e21_V_per_m2": 2.71, "asymmetry": 0.25}, "C5": {"Vzz_1e21_V_per_m2": -3.55, "asymmetry": 0.31}, "C6": {"Vzz_1e21_V_per_m2": 2.06, "asymmetry": 0.28}, "C7": {"Vzz_1e21_V_per_m2": -0.76, "asymmetry": 0.64}, "C8": {"Vzz_1e21_V_per_m2": -0.83, "asymmetry": 0.63}, "C9": {"Vzz_1e21_V_per_m2": -4.3, "asymmetry": 0.69}, "C10": {"Vzz_1e21_V_per_m2": 0.95, "asymmetry": 0.89}, "C11": {"Vzz_1e21_V_per_m2": 2.04, "asymmetry": 0.59}, "C12": {"Vzz_1e21_V_per_m2": -3.43, "asymmetry": 0.47}, "C13": {"Vzz_1e21_V_per_m2": 1.99, "asymmetry": 0.18}, "C14": {"Vzz_1e21_V_per_m2": 2.13, "asymmetry": 0.09}, "C15": {"Vzz_1e21_V_per_m2": -3.22, "asymmetry": 0.35}, "C16": {"Vzz_1e21_V_per_m2": 1.93, "asymmetry": 0.17}, "C17": {"Vzz_1e21_V_per_m2": 4.46, "asymmetry": 0.1}, "H1": {"Vzz_1e21_V_per_m2": 2.9, "asymmetry": 0.07, "isotope": "2H", "quadrupole_coupling_size_MHz": 0.2, "highest_NQR_line_MHz": 0.153}, "H2": {"Vzz_1e21_V_per_m2": 2.85, "asymmetry": 0.07, "isotope": "2H", "quadrupole_coupling_size_MHz": 0.197, "highest_NQR_line_MHz": 0.151}, "H3": {"Vzz_1e21_V_per_m2": 2.76, "asymmetry": 0.02, "isotope": "2H", "quadrupole_coupling_size_MHz": 0.191, "highest_NQR_line_MHz": 0.144}, "H4": {"Vzz_1e21_V_per_m2": 2.73, "asymmetry": 0.02, "isotope": "2H", "quadrupole_coupling_size_MHz": 0.189, "highest_NQR_line_MHz": 0.143}, "H5": {"Vzz_1e21_V_per_m2": 2.75, "asymmetry": 0.02, "isotope": "2H", "quadrupole_coupling_size_MHz": 0.19, "highest_NQR_line_MHz": 0.143}, "H6": {"Vzz_1e21_V_per_m2": 2.7, "asymmetry": 0.02, "isotope": "2H", "quadrupole_coupling_size_MHz": 0.187, "highest_NQR_line_MHz": 0.141}, "H7": {"Vzz_1e21_V_per_m2": 2.78, "asymmetry": 0.03, "isotope": "2H", "quadrupole_coupling_size_MHz": 0.192, "highest_NQR_line_MHz": 0.146}, "H8": {"Vzz_1e21_V_per_m2": 2.73, "asymmetry": 0.04, "isotope": "2H", "quadrupole_coupling_size_MHz": 0.189, "highest_NQR_line_MHz": 0.143}, "H9": {"Vzz_1e21_V_per_m2": 2.84, "asymmetry": 0.06, "isotope": "2H", "quadrupole_coupling_size_MHz": 0.196, "highest_NQR_line_MHz": 0.15}, "H10": {"Vzz_1e21_V_per_m2": 2.89, "asymmetry": 0.05, "isotope": "2H", "quadrupole_coupling_size_MHz": 0.2, "highest_NQR_line_MHz": 0.152}, "H11": {"Vzz_1e21_V_per_m2": 2.88, "asymmetry": 0.08, "isotope": "2H", "quadrupole_coupling_size_MHz": 0.199, "highest_NQR_line_MHz": 0.153}, "H12": {"Vzz_1e21_V_per_m2": 2.67, "asymmetry": 0.08, "isotope": "2H", "quadrupole_coupling_size_MHz": 0.184, "highest_NQR_line_MHz": 0.142}, "H13": {"Vzz_1e21_V_per_m2": 2.81, "asymmetry": 0.09, "isotope": "2H", "quadrupole_coupling_size_MHz": 0.194, "highest_NQR_line_MHz": 0.15}, "H14": {"Vzz_1e21_V_per_m2": 2.67, "asymmetry": 0.08, "isotope": "2H", "quadrupole_coupling_size_MHz": 0.185, "highest_NQR_line_MHz": 0.142}, "H15": {"Vzz_1e21_V_per_m2": 2.88, "asymmetry": 0.06, "isotope": "2H", "quadrupole_coupling_size_MHz": 0.199, "highest_NQR_line_MHz": 0.153}, "H16": {"Vzz_1e21_V_per_m2": 2.88, "asymmetry": 0.08, "isotope": "2H", "quadrupole_coupling_size_MHz": 0.199, "highest_NQR_line_MHz": 0.153}, "O1": {"Vzz_1e21_V_per_m2": 16.9, "asymmetry": 0.71, "Vzz_axis": "at 30° to its shortest bond (to C)", "isotope": "17O", "quadrupole_coupling_size_MHz": 10.5, "highest_NQR_line_MHz": 2.91}, "O2": {"Vzz_1e21_V_per_m2": 16.4, "asymmetry": 0.85, "Vzz_axis": "at 36° to its shortest bond (to C)", "isotope": "17O", "quadrupole_coupling_size_MHz": 10.2, "highest_NQR_line_MHz": 2.75}, "O3": {"Vzz_1e21_V_per_m2": 17.4, "asymmetry": 0.76, "Vzz_axis": "at 31° to its shortest bond (to C)", "isotope": "17O", "quadrupole_coupling_size_MHz": 10.7, "highest_NQR_line_MHz": 2.96}}}, "ground_state": {"method": "r²SCAN+rVV10", "program": "dft", "energy_above_hull_meV_per_atom": 189, "magnetic_order": "none"}, "notes_on_the_results": {"notes": ["By Löwdin's projections, O1's p orbital along the axis of Vzz holds 1.26 electrons, and the two across it 1.73 each on average; O2's p orbital along the axis of Vzz holds 1.27 electrons, and the two across it 1.72 each on average; O3's p orbital along the axis of Vzz holds 1.25 electrons, and the two across it 1.73 each on average. These counts move charge from anions to cations, so they compare only between sites with like neighbours, and to about 0.03 electron. In our tests such counts followed large changes of a gradient, but not always those of about 10%.", "Where the asymmetry is near 1, Vzz's sign and axis say little.", "The remaining notes are on the crystal's structure and ground state.", "Its volume ends 6% smaller than in the measured structure from which it began. The calculation leaves out thermal and zero-point expansion."]}, "run_times": {"this_property": ["r²SCAN+rVV10 single point with electric field gradients (72 atoms, 72 k-points): 2.2 min on 16 vCPUs (Intel Xeon).", "r²SCAN+rVV10 single point (72 atoms, 72 k-points): 64 s on 16 vCPUs (Intel Xeon).", "Together these used 52 vCPU-minutes."]}}